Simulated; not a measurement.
{"formula": "K3Tl3ZnF8", "space_group": "R-3m", "property": "refractive index and optical absorption", "method": {"name": "r²SCAN by independent particles, moved to HSE06's gap, without excitons, local fields, phonons or spin–orbit coupling", "program": "dft", "known_error": "In our tests on 54 crystals with direct gaps over 1.2 eV, it missed the refractive index measured below the gap by 3% on average, while Abbe numbers were about a quarter too high, and absorption near the edge was often only half the measured."}, "notes": ["If p, d or f levels of Tl form a band edge, spin–orbit coupling mixes them, which can shrink the spread between polarisations.", "The onsets share the error of HSE06's gap. In our tests on ten halides of Tl or Pb, HSE06 without spin–orbit coupling missed the measured gap by 0.3 eV on average, either way.", "In our tests on five halides of Tl or Pb, HSE06's gap with the coupling was 0.4 to 1.0 eV narrower than the measured one.", "Coordinates of k are in the reciprocal axes of the conventional cell.", "The remaining notes are on the crystal's structure and ground state.", "Without spin–orbit coupling, the gap in r²SCAN of a halide of Tl or Pb is typically about 10% too narrow.", "With spin–orbit coupling a gap in r²SCAN is usually too narrow, so it needn't be nearer the real one than the gap without."], "caution": "Some of these results are doubtful; see the notes after them.", "structure": {"cell": {"a": 7.429, "c": 18.878}, "sites": [["K", "9d", 0.5, 0, 0.5], ["Tl", "9e", 0.5, 0, 0], ["Zn", "3b", 0, 0, 0.5], ["F", "6c", 0, 0, 0.2436], ["F", "18h", 0.1322, 0.8678, 0.5626]], "relaxed_in": "r²SCAN", "starting_structure": "a calculated one from the Alexandria database"}, "values": {"refractive_index_at_long_wavelengths": 1.67, "electronic_permittivity": 2.8, "refractive_index_at_589_nm": 1.71, "refractive_index_at_589_nm_by_polarisation": {"across c": 1.72, "along c": 1.68}, "birefringence_at_long_wavelengths": 0.027, "birefringence_at_589_nm": 0.04, "abbe_number": 24, "onset_of_direct_absorption_at_1_per_μm_eV": 4.73, "onset_above_band_gap_eV": 0.02, "onset_of_direct_absorption_at_10_per_μm_eV": 4.76, "direct_absorption_at_589_nm_per_μm": 0, "efficiency_of_an_ideal_solar_cell_0.5_μm_thick_by_direct_absorption_percent": 0.0}, "ground_state": {"method": "r²SCAN", "program": "dft", "energy_above_hull_meV_per_atom": 59, "magnetic_order": "none"}, "notes_on_the_results": {"notes": ["Every transition is moved up by 0.69 eV, which makes the least direct gap 4.73 eV, as in HSE06. That is also its band gap, to within 0.02 eV.", "The transition across r²SCAN's least direct gap, at the zone-boundary point k = (0.5, 0, 0.5), is allowed: its Kane energy 2|p|²/m is 1.05 eV, as a mean over polarisations (1.6 across c and 0.00 along c).", "Some polarisation reaches 1 per μm at 4.73 eV, and at 5.00 eV all of them do, a spread of 0.27 eV. By axis, it is first reached at 4.73 eV across c and 5.00 eV along c.", "Up to 12 eV, the mean ε₂, smoothed by 0.1 eV, has peaks of 2.8 at 4.9 eV, 2.2 at 5.6 eV, 3.8 at 8.1 eV and 1.3 at 11.1 eV.", "Spin–orbit coupling, which is left out, narrows the least direct gap by 0.21 eV, and may move the onsets by as much."]}, "run_times": {"this_property": ["HSE06 single point with band energies (15 atoms, 16 k-points, bands at 2 k-points): 20 s on 16 vCPUs (Intel Xeon).", "r²SCAN single point with independent-particle optics (15 atoms, 4×4×4 k-mesh, 126 bands, k·p interpolation between the k-points): 66 s on 4 vCPUs (Intel Xeon).", "r²SCAN single point with independent-particle optics (15 atoms, 4×4×4 k-mesh, 1 k-point for the optics, 31 empty bands): 23 s on 4 vCPUs (Intel Xeon).", "Together these used 11 vCPU-minutes."]}}